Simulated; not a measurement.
{"formula": "K2SnSe3", "space_group": "P-1", "property": "electric field gradients and quadrupole couplings", "method": {"name": "r²SCAN+rVV10", "program": "dft", "known_error": "In our tests on 74 crystals, 83 quadrupole couplings of various elements lay typically 10% from the measured ones, and within 25% four times in five, though small ones can be far off."}, "notes": ["The gradients are for atoms at rest. Vzz is the tensor's principal value of largest size. A coupling is the size of eQVzz/h, for the isotope's tabulated quadrupole moment Q (Stone, IAEA, INDC(NDS)-0833, 2021). A site's number counts its element's sites in the structure's order.", "Spin–orbit coupling is left out, which can move the gradients at and beside Sn. In our tests it moved some heavy elements' by next to nothing, and Bi's in Bi₂Se₃ by over half.", "The remaining notes are on the crystal's structure and ground state.", "A real form can lie above another if it is made at high pressure or temperature. DFT can also misrank two forms, as r²SCAN puts rutile above anatase, and hcp Co above bcc.", "The gap in r²SCAN+rVV10 is typically 20 to 30% too narrow, by our tests."], "caution": "Some of these results are doubtful; see the notes after them.", "values": {"sites": {"K1": {"Vzz_1e21_V_per_m2": 0.71, "asymmetry": 0.86, "Vzz_axis": "at 56° to its shortest bond (to Se)", "isotope": "39K", "quadrupole_coupling_size_MHz": 1.03, "highest_NQR_line_MHz": 0.578}, "K2": {"Vzz_1e21_V_per_m2": -1.39, "asymmetry": 0.83, "Vzz_axis": "at 45° to its shortest bond (to Se)", "isotope": "39K", "quadrupole_coupling_size_MHz": 2.03, "highest_NQR_line_MHz": 1.12}, "Sn": {"Vzz_1e21_V_per_m2": -11.8, "asymmetry": 0.99}, "Se1": {"Vzz_1e21_V_per_m2": 38.0, "asymmetry": 0.09}, "Se2": {"Vzz_1e21_V_per_m2": -30.2, "asymmetry": 0.41}, "Se3": {"Vzz_1e21_V_per_m2": 38.1, "asymmetry": 0.06}}}, "structure": {"cell": {"a": 6.83, "b": 7.545, "c": 8.573, "alpha": 75.65, "beta": 75.42, "gamma": 67.86}, "sites": [["K", "2i", 0.1094, 0.2087, 0.1071], ["K", "2i", 0.3673, 0.5247, 0.3121], ["Sn", "2i", 0.3464, 0.065, 0.6908], ["Se", "2i", 0.1438, 0.4097, 0.7123], ["Se", "2i", 0.2698, 0.9448, 0.4578], ["Se", "2i", 0.3616, 0.8067, 0.9356]], "relaxed_in": "r²SCAN+rVV10", "starting_structure": "a calculated one from the Materials Project"}, "ground_state": {"method": "r²SCAN+rVV10", "program": "dft", "energy_above_hull_meV_per_atom": 8, "magnetic_order": "none"}, "notes_on_the_results": {"notes": ["Where the asymmetry is near 1, Vzz's sign and axis say little.", "The remaining notes are on the crystal's structure and ground state.", "The crystal lies 8 meV per atom above another structure of this formula, one built by analogy with a form of K₂SnTe₃, in space group Cmce."]}, "run_times": {"this_property": ["r²SCAN+rVV10 single point with electric field gradients (12 atoms, 120 k-points): 16 s on 16 vCPUs (AMD EPYC)."]}}